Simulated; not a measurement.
{"formula": "SrMnGe2O6", "space_group": "C2/c", "property": "lattice thermal conductivity", "of": {"temperature_K": 600}, "method": {"name": "the phonons' Boltzmann equation with three-phonon, four-phonon and isotope scattering but none by spins, and wave-like tunnelling between branches, on forces from r²SCAN+U", "program": "The DFT code, phono3py 4.13 and FourPhonon 1.3, with our own scripts for the force constants", "known_error": "In our test of r²SCAN near 300 K on 7 crystals with such strongly damped phonons, it was typically a factor of 1.4 from the measured value, and mostly too low. None of those was a metal or a magnet, or held hydrogen."}, "notes": ["The crystal is taken as perfectly ordered, and any mixing of its elements on one kind of site, as in a solid solution, would usually lower the conductivity, and greatly if their masses differ widely.", "The conductivity is a mean over directions, for the perfect lattice as it is at 0 K, whether or not that survives to this temperature.", "The force constants were fitted to the forces in 36 randomly displaced supercells, with Born charges found by perturbation theory with PBEsol+U, on the crystal as relaxed in that, with a U of 3.9 eV on Mn.", "The forces are those of the antiferromagnetic state that was calculated, at 0 K. Heat that the spins carry is left out, and so is their scattering of phonons. That scattering would lower the lattice's part, above all where the spins are disordered. In our test at 300 K, MnF₂, MnO and MnTe, and NiO and Fe₂O₃ with a U, came out at 0.7 to 1.4 times their measured conductivities, but Cr₂O₃ at 3.4 times.", "The strongest bonds set the cubic forces' share, which says little of a loosely held atom.", "The carriers' medians are weighted by the heat that each mode carries, and that of the free path needn't be the product of the other two. These medians follow whichever modes still carry the heat, so more scattering can raise them.", "Branches are counted from the lowest at each wavevector.", "The phonons' mesh has 350 wavevectors, and a listed mode's share of the heat is that of all its equivalent wavevectors together. The modes nearest Γ also stand for the longer waves that the mesh misses, so their shares, and those of the lowest frequencies, depend on the mesh.", "Tunnelling between branches is in the conductivity, and is left out of the shares of the heat and of the medians.", "The heat capacity and the diffusivity too are the vibrations' alone.", "Wavevectors q are in the reciprocal axes of the conventional cell.", "The remaining notes are on the crystal's structure and ground state.", "In our tests on oxides of divalent Mn or Ni, the gap in r²SCAN with a U was mostly too narrow, by up to 1.8 eV.", "r²SCAN+U can choose the wrong magnetic order, or give one to a crystal that really has none."], "caution": "Some of these results are doubtful; see the notes after them.", "values": {"conductivity_W_per_m_K": 2.5, "conductivity_by_axis_W_per_m_K": {"a": 2.5, "b": 2.2, "c": 2.8}, "principal_conductivities_W_per_m_K": [2.2, 2.5, 2.9], "isotopically_pure_conductivity_W_per_m_K": 2.5, "conductivity_in_100_nm_grains_W_per_m_K": 2.1, "conductivity_by_axis_within_one_100_nm_grain_W_per_m_K": {"a": 2.1, "b": 1.8, "c": 2.4}, "frequency_below_which_heat_is_carried_in_100_nm_grains_cm-1": {"50%": 66, "90%": 257}, "percent_of_heat_by_the_lowest_three_branches_in_100_nm_grains": 62, "lattice_thermal_diffusivity_mm2_per_s": 0.86, "isochoric_heat_capacity_MJ_per_m3_K": 2.91, "heat_carriers": {"median_free_path_nm": 14, "median_speed_km_per_s": 2.9, "median_lifetime_ps": 4.7, "percent_of_heat_capacity_that_carries_half_the_heat": 0.62}, "frequency_below_which_heat_is_carried_cm-1": {"50%": 56, "90%": 218}, "percent_of_heat_by_frequency_cm-1": {"0 to 50": 41, "50 to 100": 34, "100 to 150": 8, "150 to 200": 5, "200 to 250": 3, "250 to 300": 1, "300 to 350": 1, "350 to 400": 2, "over 400": 4}, "percent_of_heat_by_branch": {"1": 27, "2": 22, "3": 20, "4": 5, "5": 2, "6": 2, "7 to 60": 23}, "modes_that_carry_the_most_heat": [{"branch": 3, "at": "q = (1/5, 0, 0)", "equivalent_wavevectors": 2, "frequency_cm-1": 40, "speed_km_per_s": 5.8, "lifetime_ps": 20, "percent_of_heat": 4.7}, {"branch": 3, "at": "q = (0, 1/5, 0)", "equivalent_wavevectors": 2, "frequency_cm-1": 37, "speed_km_per_s": 5.2, "lifetime_ps": 15, "percent_of_heat": 3.2}, {"branch": 3, "at": "q = (0, 0, 1/7)", "equivalent_wavevectors": 2, "frequency_cm-1": 55, "speed_km_per_s": 5.8, "lifetime_ps": 9.6, "percent_of_heat": 3.2}, {"branch": 1, "at": "q = (1/5, 1/5, 0)", "equivalent_wavevectors": 4, "frequency_cm-1": 26, "speed_km_per_s": 2.6, "lifetime_ps": 30, "percent_of_heat": 2.8}, {"branch": 1, "at": "q = (0, 1/5, 0)", "equivalent_wavevectors": 2, "frequency_cm-1": 22, "speed_km_per_s": 2.9, "lifetime_ps": 30, "percent_of_heat": 2.1}, {"branch": 3, "at": "q = (1/5, 1/5, 0)", "equivalent_wavevectors": 4, "frequency_cm-1": 57, "speed_km_per_s": 5.4, "lifetime_ps": 4.9, "percent_of_heat": 2.0}, {"branch": 1, "at": "q = (0, 1/5, 1/7)", "equivalent_wavevectors": 4, "frequency_cm-1": 34, "speed_km_per_s": 3.0, "lifetime_ps": 14, "percent_of_heat": 1.9}, {"branch": 2, "at": "q = (1/5, 0, −1/7)", "equivalent_wavevectors": 2, "frequency_cm-1": 32, "speed_km_per_s": 3.1, "lifetime_ps": 20, "percent_of_heat": 1.8}], "heat_capacity_weighted_anharmonic_linewidth_percent_of_frequency": 4.3, "cubic_forces_at_classical_thermal_displacements_percent_of_harmonic": 23, "four_phonon_percent_of_heat_carrying_phonons_scattering": 10, "tunnelling_percent_of_conductivity": 23}, "structure": {"cell": {"a": 10.395, "b": 9.42, "c": 5.529, "beta": 104.74}, "sites": [["Sr", "4e", 0, 0.1914, 0.25], ["Mn", "4e", 0, 0.5936, 0.25], ["Ge", "8f", 0.2178, 0.0953, 0.7812], ["O", "8f", 0.1108, 0.413, 0.1392], ["O", "8f", 0.142, 0.2544, 0.6823], ["O", "8f", 0.1465, 0.0219, 0.0181]], "relaxed_in": "r²SCAN+U (U = 1.7 eV on Mn)", "starting_structure": "a calculated one from the Materials Project"}, "ground_state": {"method": "r²SCAN+U", "program": "dft", "energy_above_hull_meV_per_atom": 0, "magnetic_order": "antiferromagnetic"}, "notes_on_the_results": {"notes": ["The direction of the lowest principal value lies along b.", "The conductivity would be 9% higher without four-phonon scattering, and unchanged in the relaxation-time approximation.", "Our own correction for the longest sound waves, which phono3py's mesh samples poorly, gives 12% of the conductivity.", "The grains' walls are taken to scatter every phonon. The conductivity in grains includes 0.59 W/(m K) of tunnelling, which was calculated again with the walls' scattering added to the modes' widths. The values by axis within one grain include tunnelling.", "Tunnelling isn't calculated again for the mean values without four-phonon scattering and with one isotope of each element, but is held at 0.59 W/(m K).", "By the fitted force constants, the lowest optical mode at Γ is 68 cm⁻¹, with 50% of its kinetic energy on Sr, 35% on Ge and 12% on O; and the lowest mode of the waves that double the cell, at q = (1/2, 1/2, 0), is 52 cm⁻¹, with 36% of its kinetic energy on Ge, 31% on Sr, 19% on O and 14% on Mn. A mode can be low because its atoms are heavy, so these shares needn't show which atom is held most loosely.", "At 600 K its phonons are strongly damped. Heat then also shifts their frequencies, which is left out, and can change the value by a third or more.", "A separate calculation of its harmonic spectrum, by frozen waves, found no imaginary mode at its own wavevectors."]}, "run_times": {"this_property": ["Drawing of randomly displaced supercells: 4 s on 4 vCPUs (AMD EPYC).", "r²SCAN+U single point, 40 runs (spin-polarised): from 58 s (120 atoms, 6 k-points) to 4.4 min (200 atoms, 9 k-points) on 16 vCPUs (AMD EPYC), summing to 68 min.", "PBEsol+U single point, 2 runs (40 atoms, spin-polarised): 31 s (20 k-points) and 2.7 min (72 k-points) on 4 vCPUs.", "PBEsol+U relaxation (40 atoms, 20 k-points, spin-polarised, 6 steps): 57 s on 4 vCPUs (AMD EPYC 9R14).", "PBEsol+U single point with band energies, 2 runs (40 atoms, 72 k-points, spin-polarised): 85 s (bands at 27 k-points) and 7.3 min (bands at 59 k-points) on 4 vCPUs.", "PBEsol+U DFPT permittivity and Born charges with their ground state (40 atoms, 36 k-points, further k-points of its own for the field's response, spin-polarised): 2.0 min on 16 vCPUs (AMD EPYC).", "phono3py and FourPhonon, phonon Boltzmann transport with three-phonon scattering and randomly sampled four-phonon processes, after a fit of force constants to given forces (20 atoms, 350 three-phonon q-points): 6.7 min on 16 vCPUs (AMD EPYC).", "Together these used 21 vCPU-hours."]}}